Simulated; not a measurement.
{"formula": "Na2CdMoF8", "space_group": "C2/m", "property": "magnetic ground state among collinear orders", "method": {"name": "r²SCAN+U (U = 2.7 eV on Mo)", "program": "dft", "known_error": "On oxides and halides with a U in our tests, it told rightly whether a magnet has a net moment or is an antiferromagnet in 158 of 184, missed measured ordered moments by 0.3 μB on average, and gave an order to 10 of 11 that really have none. Its competing phases and elements may have used any of our builds. Put on one zero, their energies agreed within 0.13 meV per atom in nine of ten, but about one magnetic run in fifty ended in another state."}, "notes": ["The moments are spins alone, and a site's is that within a sphere whose radius is about 0.4 of its atom's shortest bond. That holds only a third to three quarters of a 4d or 5d ion's spin.", "A label such as F3 counts that element's sites, in the structure's order.", "The gap in r²SCAN+U may be too narrow, but a U on Mo or W can also open a gap in a crystal that is really a metal."], "caution": "Some of these results are doubtful; see the notes after them.", "structure": {"cell": {"a": 7.155, "b": 6.957, "c": 6.988, "beta": 90.91}, "sites": [["Na", "4i", 0.4963, 0, 0.244], ["Cd", "2a", 0, 0, 0], ["Mo", "2c", 0, 0, 0.5], ["F", "4g", 0, 0.2966, 0], ["F", "4h", 0, 0.2787, 0.5], ["F", "4i", 0.1828, 0, 0.2827], ["F", "4i", 0.1846, 0, 0.7086]], "relaxed_in": "r²SCAN+U (U = 2.7 eV on Mo)", "starting_structure": "a calculated one from the Alexandria database"}, "values": {"magnetic_order": "ferromagnetic", "kind_of_order_is_decided_in_this_method": false, "net_moment_μB_per_formula_unit": 2.0, "magnetisation_T": 0.13, "site_moments_μB": {"Mo": 1.1, "F3": 0.04}, "list_of_orders": [{"order": "parallel spins", "energy_meV_per_magnetic_atom": 0}, {"order": "spins opposed in none of the Mo–Mo pairs at 4.99 Å and all at 6.99 Å", "energy_meV_per_magnetic_atom": 0.0}, {"order": "spins opposed in half of the Mo–Mo pairs at 4.99 Å and none at 6.99 Å", "energy_meV_per_magnetic_atom": 0.0}, {"order": "spins opposed in half of the Mo–Mo pairs at 4.99 Å and all at 6.99 Å", "energy_meV_per_magnetic_atom": 0.0}, {"order": "spins opposed in all of the Mo–Mo pairs at 4.99 Å and all at 6.99 Å", "energy_meV_per_magnetic_atom": 0.1}]}, "ground_state": {"method": "r²SCAN+U", "program": "dft", "energy_above_hull_meV_per_atom": 55}, "notes_on_the_results": {"notes": ["By their coarse meshes of k-points, the list's energies can be several meV off.", "The lowest orders that were compared lie within 1 meV per magnetic atom of each other, so in this method the crystal would order only below about 10 K, if at all, unless other pairs of spins couple more strongly.", "The crystal's relaxation began in space group P-1 with 12 atoms in the primitive cell, and ended within 0.03 Å of the higher symmetry of space group C2/m.", "The magnetic order is undecided, since the lowest states are too close to rank with confidence. One of them has opposed spins and no net moment, and the values are for another.", "This is the lowest state found from seven collinear starts. The list's distances and energies, per Mo, are from rougher runs with fewer k-points, on the structure relaxed from parallel spins. With the two compared states relaxed and with the full k-points, the best other state lies within 0.1 meV per Mo of it. The list leaves out further states, from +0.1 up.", "The electrons with a U may settle in several states, and this is the lowest that a search found in this cell."]}}